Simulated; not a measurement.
{"formula": "Ca2RhIrN2", "space_group": "Pmmm", "property": "orbital make-up of the electronic states", "method": {"name": "r²SCAN, with Löwdin's projections of the states", "program": "our DFT code", "known_error": "In our tests on 61 crystals, our DFT code and VASP agreed within 0.05 eV on a centre and 1 point on a share nine times in ten, but another choice of orbitals often changes a share by 10 to 60% of itself, and typically moves a centre by 0.1 eV, or by 0.3 for an early metal's d and 0.7 for a metal's p."}, "notes": ["Our DFT code projects the states on free atoms' orbitals, made orthogonal by Löwdin's method, and our own script averages over energy, so counts and shares are approximate.", "A shell's centre is the mean energy of the middle 80% of its filled states, over all its element's atoms, and its marks are the means around their 10% and 90% points. Its count includes its share of the bonds, so a formally empty shell has one too.", "What a shell has below the lowest energy that is counted, as in the 2s bands of N, O and F, is left out, so its count can be short.", "Energies are from the Fermi level, and states are counted down to −12 eV. A shell may have gaps between its marks, so its centre is a mean and needn't be a level. Weight in a distant band can pull a mark far out, and the centre too.", "Densities of states are of both spins, and are converged to about 5%, except beside narrow peaks and in dips. Those at the Fermi level are averaged over about 0.1 eV, so beside a steep edge they take in its tail.", "The rest of the states lies in shells that aren't named, such as most elements' outer s, or in no orbital, as between the atoms. Most metals' empty p shells aren't projected on, so their neighbours' counts and shares take in part of that weight.", "The empty d shell of Ca is projected on for the shares, and not for the counts.", "The d shell of Ca is wide enough to take in part of the neighbours' states, so its weight at the Fermi level can be too high.", "These states are calculated without spin–orbit coupling, which would split Ir 5d."], "structure": {"cell": {"a": 3.712, "b": 3.746, "c": 7.029}, "sites": [["Ca", "2q", 0, 0, 0.248], ["Rh", "1f", 0.5, 0.5, 0], ["Ir", "1h", 0.5, 0.5, 0.5], ["N", "1b", 0.5, 0, 0], ["N", "1g", 0, 0.5, 0.5]], "relaxed_in": "r²SCAN", "starting_structure": "a calculated one from the Open Quantum Materials Database"}, "values": {"filled_shells": {"Rh 4d": {"electrons_per_atom": 8.0, "centre_eV": -2.54, "lower_mark_eV": -5.6, "upper_mark_eV": -0.9}, "Ir 5d": {"electrons_per_atom": 7.7, "centre_eV": -2.69, "lower_mark_eV": -6.1, "upper_mark_eV": -0.9}, "N 2p": {"electrons_per_atom": 4.3, "centre_eV": -4.8, "lower_mark_eV": -7.1, "upper_mark_eV": -1.8}}, "states_at_the_fermi_level_per_eV_per_atom": 0.39, "mean_states_per_eV_per_atom_in_ranges_from_the_fermi_level": {"−1.5 to 0 eV": 0.51, "−0.3 to 0 eV": 0.44, "0 to 0.3 eV": 0.34, "0 to 1.5 eV": 0.33}, "shares_at_the_fermi_level_percent": {"Rh 4d": 30, "Ir 5d": 26, "N 2p": 21, "Ca 3d": 13, "the rest": 10}, "states_at_the_fermi_level_per_eV_per_atom_of_its_element": {"Ca 3d": 0.15, "Rh 4d": 0.7, "Ir 5d": 0.62, "N 2p": 0.25}}, "ground_state": {"method": "r²SCAN", "program": "our DFT code", "energy_above_hull_meV_per_atom": 0, "magnetic_order": "none"}, "notes_on_the_results": {"notes": ["Within 1.5 eV of the Fermi level the density of states, per eV and atom and averaged over about 0.1 eV, is highest (0.80) at the lower end of that range. Within 1.5 eV of the Fermi level it is lowest (0.29) at +0.85 eV."]}, "run_times": {"this_property": ["Our DFT code, r²SCAN single point with density of states, 2 runs (6 atoms, 500 k-points, 3,240-point k-mesh for the density of states): 13 to 15 s each on 16 vCPUs (AMD EPYC).", "Of these, the runs added for the analysis of the shells (methods run: r²SCAN) used 4.0 vCPU-minutes.", "Of these, the runs added for the analysis of the Fermi level (methods run: r²SCAN) used 3.5 vCPU-minutes.", "A calculation may also rest on runs that weren't added for it."]}}